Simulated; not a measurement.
{"property": "hyperfine couplings of a paramagnetic defect, as ESR and ENDOR would see them", "host": "silicon", "formula": "Si", "defect": "Te on a site of Si next to Zn on a site of Si", "symbol": "Te_Si–Zn_Si", "charge": 1, "spin_S": "1/2", "method": "Every coupling is calculated by DFT, and not measured, in the plane-wave PAW program VASP 6.6.1 (a patched build), with the tensors as in Szász, Hornos, Marsman and Gali (Phys. Rev. B 88, 075202). Each is under its method's name: the screened hybrid HSE06; DD-PBE0, an unscreened hybrid with a share of 1/ε∞ = 0.089 of exact exchange (with ε∞ from HSE06 in our DFT code); the meta-GGA r²SCAN; or the GGA PBEsol. With less exact exchange a trapped carrier tends to spread further. The cell has 216 sites, on r²SCAN's lattice from our DFT code, with the Γ point alone, a cutoff of 400 eV and the PAW files Si_GW, Te_GW and Zn_GW. The starting structure and the spin came from an earlier search over sites, shapes and spins, in r²SCAN and HSE06 in our DFT code. HSE06 relaxed it at that spin, aiming at forces under 0.05 eV/Å. Each method was then made self-consistent at that one structure and spin, from HSE06's orbitals. To show the one k-point's error, which is probably smaller in the hybrids, PBEsol was also run on a 2×2×2 Monkhorst–Pack mesh. It leaves out the frozen core's polarisation at Si, Te and Zn. The calculation is scalar-relativistic, with no spin–orbit coupling, and so has no g shift and no orbital term. It has no vibrations either. Nuclear spins, moments and abundances are from EasySpin's table, after Stone (IAEA INDC(NDS)-0658 and 0650). For Zn the quadrupole moment is from Stone's later table (INDC(NDS)-0833).", "lab_check": "For nuclei other than transition-metal guests' own, the method passed its check against 73 measured couplings of 45 centres: HSE06's median error in a coupling's size was 7%, with 65 within 30%. DD-PBE0's was 7%, r²SCAN's 10% and PBEsol's 19%. HSE06's median error in 16 measured quadrupole couplings' sizes was 8%, and 58 of 71 centres had the point group of their source's model. Signs weren't checked, and many of the measured values were read from abstracts or from others' tables. Another 8 measured centres have no finished calculation.", "known_error": "In tests in HSE06 on a few centres, the largest coupling of the atom with the most spin changed by up to 7% in a cell twice as large (5 centres, in SiC, AlN, Si₃N₄ and HfO₂), by up to 3% with a higher cutoff and finer grids (9 centres), and by under 1% when relaxed further (10). In the first two of those tests, weaker couplings changed by up to 11% and 6%. All of those were at the Γ point. For five more centres in smaller cells of InGaZnO₄, In₂O₃ and ZnO, three of them at a mean-value point, the higher cutoff and finer grids changed none by over 4%. In narrower gaps the spin reaches further, and the errors are larger: for Se⁺ in Si, in PBEsol, 512 sites on a mesh changed the nearest Si's coupling by about 20%, and a weaker one by over a factor of two. Each PAW file was tested on a few small radicals or free ions, against all-electron X2C in PySCF in the same functional, with the coupling's operator by our own code. Each isotope below has VASP's error in a for the worst test with s-like spin, and for the worst with pure p or d spin, whose a comes from polarisation alone, where there was such a test. Those errors are percentages of the all-electron HSE06 value, and a positive one lies on the side away from zero. With p or d spin, much of r²SCAN's and PBEsol's difference from HSE06 in a is this error in the core's treatment, so b and the atoms' spins compare the functionals more fairly. The field gradients weren't tested in that way. Quadrupole couplings of B, Zn, Ga, Ge and In may be somewhat off. Searching 61 defects again, with three times the random moves, found a lower state at 7 of their 183 stable charges (4%).", "definitions": "Couplings are for H = S·A·I, with the state's whole spin S, and include the sign of the isotope's magnetic moment. The isotropic part a is the contact term. The axial part b is half of the dipolar principal value of largest size, so an axial tensor has a + 2b along its axis and a − b across it. At g = 2, 28.0 MHz splits a line by 1 mT. Vzz is the electric field gradient's principal value of largest size, and η is |Vxx − Vyy|/|Vzz|. In the methods other than HSE06, b and Vzz are from the principal values whose axes lie nearest to HSE06's. An atom's spin is the net spin, in electrons, of all the space that is nearer to it than to any other atom, so a vacancy's is shared among its neighbours. The parts by angular momentum are those within its PAW sphere, which misses much of a diffuse orbital and can take in some of a neighbour's. Places are in Å from the defect's middle. They and the axes are in the Cartesian frame of the primitive cell below. A small v is a vacancy.", "notes": ["In HSE06 23% of the net spin lies on the half of the cell's atoms that are furthest from the defect and from its main spins, so its couplings probably depend on the cell's size."], "structure_in_HSE06": {"in_words": "One Zn lies 0.34 Å from a 4-fold site of Si, with 3 Si at 2.32 to 2.39 Å and 1 Te at 2.69 Å. One Te lies on a 4-fold site of Si, with 3 Si at 2.58 to 2.59 Å and 1 Zn at 2.69 Å. Those two atoms are 2.69 Å apart.", "atoms_as_element_x_y_z_spin": ["Zn -0.75 0.79 -0.79 0.11", "Te 0.75 -0.79 0.79 0.00", "Si 0.82 2.00 -2.00 0.01", "Si -2.07 -0.83 -1.96 0.15", "Si -2.07 1.97 0.83 0.15", "Si -0.71 -2.29 2.29 0.00", "Si 2.27 0.69 2.28 0.00", "Si 2.27 -2.28 -0.69 0.00"]}, "spin_on_all_atoms_by_element": {"HSE06": {"Si": 0.89, "Te": 0.0, "Zn": 0.11}, "DD-PBE0": {"Si": 0.91, "Te": 0.0, "Zn": 0.09}, "r²SCAN": {"Si": 0.91, "Te": 0.0, "Zn": 0.09}, "PBEsol": {"Si": 0.92, "Te": 0.01, "Zn": 0.07}, "PBEsol on the mesh": {"Si": 0.91, "Te": 0.01, "Zn": 0.08}}, "isotopes": {"¹²⁵Te": {"I": "1/2", "γ/2π_MHz/T": -13.545, "natural_abundance_percent": 7.07, "tests_on_radicals": {"with s-like spin": {"all_electron_a_in_HSE06_MHz": -3150, "VASP's_error_percent": {"HSE06": -4, "r²SCAN": -17, "PBEsol": 0}}, "with pure p spin": {"all_electron_a_in_HSE06_MHz": 307, "VASP's_error_percent": {"HSE06": 92, "r²SCAN": 212, "PBEsol": 50}}, "VASP's_error_in_b_in_HSE06_percent": 3}}, "⁶⁷Zn": {"I": "5/2", "γ/2π_MHz/T": 2.669, "Q_barn": 0.122, "natural_abundance_percent": 4.1, "tests_on_radicals": {"with s-like spin": {"all_electron_a_in_HSE06_MHz": 577, "VASP's_error_percent": {"HSE06": -2, "r²SCAN": -1, "PBEsol": 0}}, "VASP's_error_in_b_in_HSE06_percent": 3}}, "²⁹Si": {"I": "1/2", "γ/2π_MHz/T": -8.465, "natural_abundance_percent": 4.6832, "tests_on_radicals": {"with s-like spin": {"all_electron_a_in_HSE06_MHz": -416, "VASP's_error_percent": {"HSE06": 1, "r²SCAN": -5, "PBEsol": 2}}, "with pure p spin": {"all_electron_a_in_HSE06_MHz": -145, "VASP's_error_percent": {"HSE06": 3, "r²SCAN": -15, "PBEsol": 8}}, "VASP's_error_in_b_in_HSE06_percent": -1}}}, "about_the_shells": "No symmetry was imposed on the runs. The approximate point group has those of the crystal's operations that keep the nearby atoms within 0.07 Å (0.2 Å in a flexible network, if its bonds match), and the main spins and their couplings within 15%, in HSE06 or on a mesh if one was run. Spins and tensors are averaged over it, since the supercell and its k-point often have less symmetry than the defect. Where they split like nuclei by more than that, the group found is too low. A shell is the nuclei of one element that lie about as far from the defect's middle and whose principal values match within about 5% of the largest, by symmetry or by chance. Its values are their mean, and its place, neighbours and axis are those of one of them. Only the defect's own atoms, those with the most spin and the most strongly coupled are given, and none that lies nearly as close to the defect's image in the next cell. The values are for one frozen structure, whose spin can be gathered on fewer atoms than ESR finds. A real centre that hops or tunnels between like distortions shows their average, and one on another of the host's sites may differ.", "approximate_point_group": "Cs", "shells": [{"nucleus": "¹²⁵Te", "count": 1, "role": "the defect's own", "place_Å": "0.75 -0.79 0.79", "from_the_nearest_atom_with_the_most_spin_Å": 3.94, "neighbours": "3 Si at 2.58 to 2.59 Å and 1 Zn at 2.69 Å", "spin_on_each_atom": {"HSE06": 0.004, "DD-PBE0": 0.004, "r²SCAN": 0.004, "PBEsol": 0.005, "PBEsol on the mesh": 0.005}, "spin_in_its_sphere_in_HSE06": {"s": -0.001, "p": 0.001, "d": 0.002}, "isotropic_a_MHz": {"HSE06": 52.3, "DD-PBE0": 36.4, "r²SCAN": 19.8, "PBEsol": 24.2, "PBEsol on the mesh": 27.8}, "axial_b_MHz": {"PBEsol": -7.2, "PBEsol on the mesh": -2.96}, "principal_values_in_HSE06_MHz": [59.9, 56.7, 40.4], "axis_of_b_in_HSE06": "0.00 0.71 0.71"}, {"nucleus": "⁶⁷Zn", "count": 1, "role": "the defect's own", "place_Å": "-0.75 0.79 -0.79", "from_the_nearest_atom_with_the_most_spin_Å": 2.39, "neighbours": "3 Si at 2.32 to 2.39 Å and 1 Te at 2.69 Å", "spin_on_each_atom": {"HSE06": 0.111, "DD-PBE0": 0.09, "r²SCAN": 0.087, "PBEsol": 0.071, "PBEsol on the mesh": 0.083}, "spin_in_its_sphere_in_HSE06": {"s": -0.003, "p": 0.058, "d": 0.007}, "isotropic_a_MHz": {"HSE06": -21.4, "DD-PBE0": -13.3, "r²SCAN": -12.5, "PBEsol": -4.99, "PBEsol on the mesh": -5.78}, "axial_b_MHz": {"HSE06": 10.1, "DD-PBE0": 8.08, "r²SCAN": 7.92, "PBEsol": 6.25, "PBEsol on the mesh": 5.33}, "principal_values_in_HSE06_MHz": [-32.8, -30.3, -1.25], "axis_of_b_in_HSE06": "0.00 0.71 0.71", "quadrupole_coupling_eQVzz/h_MHz": {"HSE06": -30.3, "DD-PBE0": -28.0, "r²SCAN": -28.0, "PBEsol": -25.8, "PBEsol on the mesh": -22.6}, "η_in_HSE06": 0.9}, {"nucleus": "²⁹Si", "count": 2, "role": "the one with the most spin in HSE06", "place_Å": "-2.07 -0.83 -1.96", "neighbours": "3 Si at 2.32 to 2.36 Å and 1 Zn at 2.39 Å", "spin_on_each_atom": {"HSE06": 0.145, "DD-PBE0": 0.113, "r²SCAN": 0.11, "PBEsol": 0.086, "PBEsol on the mesh": 0.087}, "spin_in_its_sphere_in_HSE06": {"s": 0.006, "p": 0.062, "d": 0.002}, "isotropic_a_MHz": {"HSE06": -43.6, "DD-PBE0": -31.7, "r²SCAN": -38.5, "PBEsol": -26.8, "PBEsol on the mesh": -25.0}, "axial_b_MHz": {"HSE06": -20.4, "DD-PBE0": -15.7, "r²SCAN": -15.3, "PBEsol": -11.7, "PBEsol on the mesh": -11.4}, "principal_values_in_HSE06_MHz": [-84.3, -23.7, -22.6], "axis_of_b_in_HSE06": "0.45 0.63 0.64"}, {"nucleus": "²⁹Si", "count": 2, "place_Å": "-1.97 -3.51 -4.66", "from_the_nearest_atom_with_the_most_spin_Å": 3.8, "neighbours": "4 Si at 2.36 to 2.37 Å", "spin_on_each_atom": {"HSE06": 0.029, "DD-PBE0": 0.025, "r²SCAN": 0.025, "PBEsol": 0.022, "PBEsol on the mesh": 0.021}, "spin_in_its_sphere_in_HSE06": {"s": 0.001, "p": 0.013, "d": 0.001}, "isotropic_a_MHz": {"HSE06": -7.4, "DD-PBE0": -5.73, "r²SCAN": -9.3, "PBEsol": -5.54, "PBEsol on the mesh": -5.95}, "axial_b_MHz": {"HSE06": -4.33, "DD-PBE0": -3.75, "r²SCAN": -3.71, "PBEsol": -3.14, "PBEsol on the mesh": -2.74}, "principal_values_in_HSE06_MHz": [-16.1, -3.32, -2.81], "axis_of_b_in_HSE06": "0.39 0.65 0.66"}, {"nucleus": "²⁹Si", "count": 2, "place_Å": "-0.61 -2.12 -3.29", "from_the_nearest_atom_with_the_most_spin_Å": 2.36, "neighbours": "4 Si at 2.36 to 2.37 Å", "spin_on_each_atom": {"HSE06": 0.035, "DD-PBE0": 0.031, "r²SCAN": 0.029, "PBEsol": 0.027, "PBEsol on the mesh": 0.025}, "spin_in_its_sphere_in_HSE06": {"s": 0.001, "p": 0.013, "d": 0.002}, "isotropic_a_MHz": {"HSE06": -3.43, "DD-PBE0": -2.75, "r²SCAN": -6.31, "PBEsol": -3.37, "PBEsol on the mesh": -4.34}, "axial_b_MHz": {"HSE06": -4.92, "DD-PBE0": -4.23, "r²SCAN": -4.11, "PBEsol": -3.57, "PBEsol on the mesh": -2.92}, "principal_values_in_HSE06_MHz": [-13.3, 1.91, 1.07], "axis_of_b_in_HSE06": "-0.27 0.68 0.69"}, {"nucleus": "²⁹Si", "count": 1, "caution": "Some of these results are doubtful; see the notes after them.", "place_Å": "0.82 2.00 -2.00", "from_the_nearest_atom_with_the_most_spin_Å": 4.04, "neighbours": "1 Zn at 2.32 Å and 3 Si at 2.34 Å", "spin_on_each_atom": {"HSE06": 0.005, "DD-PBE0": 0.007, "r²SCAN": 0.006, "PBEsol": 0.009, "PBEsol on the mesh": 0.026}, "spin_in_its_sphere_in_HSE06": {"s": -0.001, "p": 0.001, "d": 0.002}, "isotropic_a_MHz": {"HSE06": 10.3, "DD-PBE0": 7.37, "r²SCAN": 5.94, "PBEsol": 4.5, "PBEsol on the mesh": -1.33}, "axial_b_MHz": {"HSE06": -1.25, "DD-PBE0": -1.3, "r²SCAN": -1.31, "PBEsol": -1.27, "PBEsol on the mesh": 0.48}, "principal_values_in_HSE06_MHz": [11.9, 11.1, 7.76], "axis_of_b_in_HSE06": "0.00 0.71 0.71", "notes_on_the_results": {"caution": ["Between the one k-point and the mesh, PBEsol differs by over a third in this shell's largest hyperfine coupling, so every method is rough there."]}}, {"nucleus": "²⁹Si", "count": 2, "place_Å": "-4.71 -0.78 -4.68", "from_the_nearest_atom_with_the_most_spin_Å": 3.79, "neighbours": "4 Si at 2.35 to 2.36 Å", "spin_on_each_atom": {"HSE06": 0.02, "DD-PBE0": 0.018, "r²SCAN": 0.018, "PBEsol": 0.016, "PBEsol on the mesh": 0.016}, "spin_in_its_sphere_in_HSE06": {"s": 0.001, "p": 0.009, "d": 0.001}, "isotropic_a_MHz": {"HSE06": -5.39, "DD-PBE0": -4.38, "r²SCAN": -6.9, "PBEsol": -4.34, "PBEsol on the mesh": -4.23}, "axial_b_MHz": {"HSE06": -3.1, "DD-PBE0": -2.81, "r²SCAN": -2.81, "PBEsol": -2.44, "PBEsol on the mesh": -2.27}, "principal_values_in_HSE06_MHz": [-11.6, -2.35, -2.23], "axis_of_b_in_HSE06": "0.50 0.58 0.64"}, {"nucleus": "²⁹Si", "count": 2, "place_Å": "-4.71 -3.53 -1.94", "from_the_nearest_atom_with_the_most_spin_Å": 3.78, "neighbours": "4 Si at 2.35 to 2.36 Å", "spin_on_each_atom": {"HSE06": 0.015, "DD-PBE0": 0.013, "r²SCAN": 0.013, "PBEsol": 0.012, "PBEsol on the mesh": 0.013}, "spin_in_its_sphere_in_HSE06": {"p": 0.007}, "isotropic_a_MHz": {"HSE06": -3.22, "DD-PBE0": -2.56, "r²SCAN": -4.51, "PBEsol": -2.67, "PBEsol on the mesh": -2.61}, "axial_b_MHz": {"HSE06": -2.38, "DD-PBE0": -2.13, "r²SCAN": -2.12, "PBEsol": -1.81, "PBEsol on the mesh": -1.9}, "principal_values_in_HSE06_MHz": [-7.98, -0.87, -0.82], "axis_of_b_in_HSE06": "0.50 0.64 0.58"}], "agreement_between_methods": {"about": "Each is against HSE06. The overlap is 1 − Σ|s − s′|/Σ(|s| + |s′|) over all atoms, and is 1 where their spins are the same. The counts and the mean are over the shells above that have a principal value of 5 MHz or more in HSE06, and the mean is of the changes' sizes, in the principal value whose axis lies nearest to that of HSE06's largest.", "DD-PBE0": {"overlap_of_the_atoms'_spins": 0.89, "shells_with_the_same_sign_of_a": "8 of 8", "same_strongest_shell": true, "mean_change_in_the_largest_principal_value_percent": 21}, "r²SCAN": {"overlap_of_the_atoms'_spins": 0.88, "shells_with_the_same_sign_of_a": "8 of 8", "same_strongest_shell": true, "mean_change_in_the_largest_principal_value_percent": 22}, "PBEsol": {"overlap_of_the_atoms'_spins": 0.79, "shells_with_the_same_sign_of_a": "8 of 8", "same_strongest_shell": true, "mean_change_in_the_largest_principal_value_percent": 36}}, "host_crystal": {"space_group": "Fd-3m", "primitive_cell_Å": ["0.0000 2.7221 -2.7221", "-2.7221 -2.7221 0.0000", "0.0000 2.7221 2.7221"], "supercell_matrix": [[-3, -6, -3], [-3, 0, 3], [-3, 0, -3]], "nearest_image_Å": 16.3}, "run_times": ["a rough start in PBEsol or PBEsol+U, an HSE06 relaxation, and the couplings in HSE06 and then in the three other methods, and in PBEsol on a mesh, in VASP (216 atoms): 7,865 s on 32 vCPUs (AMD EPYC)."]}